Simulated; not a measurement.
{"formula": "LaPt2Zn5", "space_group": "Immm", "property": "electric field gradients and quadrupole couplings", "method": {"name": "r²SCAN", "program": "dft", "known_error": "These runs use's own PAW data, which differ from the ground state's."}, "notes": ["The gradients are for atoms at rest. Vzz is the tensor's principal value of largest size. A coupling is the size of eQVzz/h, for the isotope's tabulated quadrupole moment Q (Stone, IAEA, INDC(NDS)-0833, 2021). A site's number counts its element's sites in the structure's order.", "Spin–orbit coupling is left out, which can move the gradients at and beside Pt. In our tests it moved some heavy elements' by next to nothing, and Bi's in Bi₂Se₃ by over half.", "We haven't compared a gradient at Pt with measurement, so the known error doesn't cover it."], "caution": "Some of these results are doubtful; see the notes after them.", "values": {"sites": {"La": {"Vzz_1e21_V_per_m2": 16.3, "asymmetry": 0.26, "isotope": "139La", "quadrupole_coupling_size_MHz": 81.0, "highest_NQR_line_MHz": 17.2}, "Pt": {"Vzz_1e21_V_per_m2": -9.76, "asymmetry": 0.85, "Vzz_axis": "along c (towards a neighbouring Zn)"}, "Zn1": {"Vzz_1e21_V_per_m2": -9.15, "asymmetry": 0.06, "isotope": "67Zn", "quadrupole_coupling_size_MHz": 27.0, "highest_NQR_line_MHz": 8.09}, "Zn2": {"Vzz_1e21_V_per_m2": -4.08, "asymmetry": 0.52, "isotope": "67Zn", "quadrupole_coupling_size_MHz": 12.0, "highest_NQR_line_MHz": 3.45}}}, "structure": {"cell": {"a": 4.025, "b": 7.36, "c": 9.733}, "sites": [["La", "2a", 0, 0, 0], ["Pt", "4j", 0.5, 0, 0.2431], ["Zn", "2d", 0.5, 0, 0.5], ["Zn", "8l", 0, 0.1806, 0.3538]], "relaxed_in": "r²SCAN", "starting_structure": "a calculated one from the Alexandria database"}, "ground_state": {"method": "r²SCAN", "program": "dft", "energy_above_hull_meV_per_atom": 62, "magnetic_order": "none"}, "notes_on_the_results": {"notes": ["By Löwdin's projections in the DFT code, Pt's d orbitals hold 9.31 electrons, and dxy + dx²−y² − (dxz + dyz)/2 − dz² is +0.05, with z along the axis of Vzz. These counts move charge from anions to cations, so they compare only between sites with like neighbours, and to about 0.03 electron. A positive imbalance makes Vzz more positive, but uneven p orbitals, which aren't counted, often outweigh it.", "The gradient at Pt is what is left of large parts that cancel.", "At La, Zn1 and Zn2, a coarser mesh of k-points may change the gradient by up to a quarter, or by 0.04 × 10²¹ V/m² where it is small.", "Where the asymmetry is near 1, Vzz's sign and axis say little."]}, "run_times": {"this_property": ["r²SCAN single point with electric field gradients (8 atoms, 2,880 k-points): 95 s on 4 vCPUs (Intel Xeon).", "r²SCAN single point with electric field gradients on a coarser k-mesh as a check (8 atoms, 1,536 k-points): 1.9 min on 4 vCPUs (Intel Xeon).", "r²SCAN single point (8 atoms, 640 k-points): 29 s on 4 vCPUs (AMD EPYC).", "Together these used 16 vCPU-minutes."]}}